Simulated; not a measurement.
{"material": "amorphous Ge₇₀Zr₃₀ oxide", "family": "optical oxide films and glasses", "design": {"base": "Ge", "second": "Zr", "second_percent": 30, "third": null, "third_percent": 0, "fourth": null, "fourth_percent": 0}, "nominal_atomic_percent": {"Ge": 23.33, "O": 66.67, "Zr": 10.0}, "method": "One cell of this glass, which learned potentials quenched from the melt and DFT then relaxed. One cell's values scatter about the glass's. Springs kept the hot anions from pairing. So fast a quench leaves more disorder than a real glass has, and the composition may really crystallise or unmix. VASP then calculated the cells in r²SCAN+rVV10 at one k-point, without spin. A learned potential proposes how the ions follow a strain or a field, and directions in which it slides are pinned. That can leave one cell's modulus a fifth too high. The moduli are Voigt's averages, an upper bound. Neighbours are counted within 1.32 times the cation's usual distance to its three nearest anions, and their means are over the cations. The mean bond length averages each kind of bond's median. The formation energy is from the elements' crystals and molecules, with no correction. The electrons' responses are plain r²SCAN's. The spectrum is of independent electrons on a finer mesh, with the empty bands raised by HSE06's shift. Tauc's line is fitted where α is 30,000 to 200,000 per cm, and no gap is given where it ends well below the cells' lowest transitions. The index is at 633 nm, from ε∞ in a finite field, with that spectrum's dispersion.", "check_against_measurements": {"summary": "Against measurements on dense films and bulk glasses of oxides and oxynitrides, this method's mean error, and its root-mean-square error in a change, were: density 1% low and 5% (45 cases); Young's modulus 18% low and 21% (29 cases); index 1% high and 3% (34 cases); dielectric constant κ 3% low and 37% (76 cases); Tauc gap 13% low and 23% (31 cases, and 1 with no value). Over amorphous materials of all sorts, they were 1% high and 2% for 50 bond lengths, and 1% high and 13% for 53 coordination numbers. No formation energy or thermal conductivity was compared.", "properties": {"density": {"bar": "met", "least_change_taken_as_resolved": "12%"}, "Young's modulus": {"bar": "missed, with an error in a change of 21% (23% among films), against a bar of 11% and 64% for predicting no change", "least_change_taken_as_resolved": "26%"}, "refractive index": {"bar": "missed, with an error in a change of 4.1% among films, against a bar of 3.5% and 19% for predicting no change", "least_change_taken_as_resolved": "7%"}, "dielectric constant κ": {"bar": "missed, with an error in a change of 37% (45% among films), against a bar of 15% and 90% for predicting no change", "least_change_taken_as_resolved": "57%"}, "Tauc gap": {"bar": "missed, with an error in a change of 23%, against a bar of 9% and 39% for predicting no change", "least_change_taken_as_resolved": "26%"}, "mean bond length": {"bar": "missed, with an error in a change of 2.7% among films, against a bar of 2% and 22% for predicting no change", "least_change_taken_as_resolved": "4%"}, "mean coordination number": {"bar": "missed, with an error in a change of 13% (15% among films), against a bar of 10% and 69% for predicting no change", "least_change_taken_as_resolved": "17%"}}}, "known_limit": "In the comparison with measurements, five of nine films with much La or Zr had a calculated κ of 1.6 to 1.8 times the measured one, though two of LaLuO₃ had a third too little. So a rise in κ that comes from adding either may not be real.", "atoms_in_the_cell": {"Ge": 23, "O": 66, "Zr": 10}, "density_g_per_cm3": 4.099, "youngs_modulus_gpa": 60.043, "mean_coordination": 4.758, "mean_bond_length_angstrom": 1.9, "formation_energy_ev_per_atom": -2.267, "static_dielectric_constant": 9.404, "refractive_index": 1.786, "tauc_gap_ev": 4.991, "bulk_modulus_gpa": 48.449, "shear_modulus_gpa": 23.21, "electronic_dielectric_constant": 3.109, "hse06_gap_between_levels_at_gamma_ev": 4.651, "failures": [], "structure_from_the_learned_potential": {"cubic_cell_side_angstrom": 11.402, "positions_angstrom": {"Ge": [[10.065, 7.123, 5.259], [5.68, 9.725, 9.52], [8.387, 4.751, 8.595], [0.22, 4.842, 1.441], [11.325, 7.72, 2.429], [5.06, 5.105, 8.291], [7.355, 8.928, 5.544], [5.474, 4.729, 5.323], [1.748, 0.645, 3.36], [2.641, 9.985, 8.574], [5.377, 8.598, 3.799], [3.931, 2.546, 4.171], [0.636, 8.785, 10.529], [2.396, 4.544, 6.347], [2.222, 0.946, 10.549], [0.647, 3.713, 4.167], [9.589, 10.255, 4.346], [7.967, 7.961, 8.674], [6.742, 2.032, 1.151], [0.963, 10.648, 5.889], [4.699, 3.088, 10.588], [9.457, 10.466, 9.874], [2.389, 8.968, 3.659]], "O": [[1.837, 4.77, 8.096], [8.69, 6.411, 9.072], [10.835, 3.959, 9.804], [3.755, 8.001, 4.308], [6.905, 10.865, 9.043], [3.004, 2.597, 10.685], [10.271, 3.954, 3.846], [1.222, 10.592, 7.594], [7.798, 2.56, 2.42], [11.385, 8.721, 0.761], [10.746, 6.337, 1.511], [1.952, 0.458, 5.125], [4.621, 6.752, 8.209], [1.374, 9.131, 5.074], [7.2, 8.104, 7.086], [2.623, 6.298, 6.187], [9.24, 9.164, 8.719], [5.468, 2.043, 9.479], [0.438, 2.027, 3.585], [8.749, 6.029, 5.136], [9.232, 8.715, 5.336], [11.261, 6.946, 4.054], [4.345, 4.251, 6.808], [1.393, 4.921, 0.137], [7.851, 10.653, 5.115], [4.631, 4.15, 3.897], [3.055, 10.504, 3.108], [9.314, 0.013, 3.025], [9.379, 0.767, 9.382], [5.163, 1.53, 4.839], [4.43, 9.568, 8.217], [6.916, 3.742, 5.306], [4.926, 10.199, 10.981], [1.318, 4.579, 2.808], [7.286, 1.609, 7.123], [5.715, 0.751, 1.731], [9.409, 4.224, 7.297], [2.418, 8.371, 7.559], [2.276, 9.279, 10.175], [0.644, 4.467, 5.765], [10.864, 7.1, 6.801], [2.591, 0.169, 0.617], [10.181, 9.103, 2.925], [0.621, 11.064, 2.508], [6.603, 8.234, 9.734], [8.897, 2.048, 4.782], [6.718, 4.789, 7.957], [2.56, 3.16, 5.187], [0.469, 7.372, 9.525], [10.433, 3.554, 1.155], [5.443, 6.416, 5.562], [7.055, 8.109, 3.973], [5.569, 3.297, 0.667], [0.7, 1.847, 10.296], [4.345, 4.616, 9.795], [7.772, 1.603, 11.223], [3.072, 1.755, 2.875], [10.694, 10.98, 5.488], [11.217, 10.356, 10.259], [8.297, 3.388, 9.678], [8.851, 10.166, 0.062], [1.685, 7.972, 2.453], [5.497, 9.306, 5.517], [2.962, 0.278, 9.13], [10.228, 1.141, 0.951], [5.154, 9.155, 2.215]], "Zr": [[4.221, 7.789, 6.593], [8.933, 4.076, 5.416], [7.301, 1.409, 9.113], [1.342, 3.867, 9.928], [7.112, 1.323, 5.271], [9.944, 2.403, 10.737], [9.753, 2.119, 2.766], [10.394, 10.561, 1.354], [4.352, 10.803, 1.348], [1.117, 6.838, 7.721]]}}, "structure_relaxed_by_dft": {"cubic_cell_side_angstrom": 11.38, "positions_angstrom": {"Ge": [[10.044, 7.11, 5.267], [5.68, 9.71, 9.51], [8.383, 4.738, 8.574], [0.221, 4.841, 1.436], [11.284, 7.703, 2.425], [5.054, 5.095, 8.27], [7.334, 8.915, 5.541], [5.476, 4.718, 5.292], [1.744, 0.625, 3.339], [2.642, 9.974, 8.56], [5.368, 8.56, 3.777], [3.923, 2.539, 4.126], [0.642, 8.768, 10.516], [2.399, 4.543, 6.33], [2.196, 0.936, 10.542], [0.676, 3.699, 4.162], [9.56, 10.238, 4.344], [7.956, 7.948, 8.668], [6.737, 2.035, 1.172], [0.958, 10.636, 5.882], [4.681, 3.086, 10.596], [9.447, 10.457, 9.832], [2.371, 8.933, 3.656]], "O": [[1.859, 4.76, 8.085], [8.672, 6.395, 9.07], [10.809, 3.961, 9.777], [3.744, 7.967, 4.292], [6.919, 10.836, 9.019], [2.985, 2.592, 10.689], [10.269, 3.95, 3.831], [1.215, 10.588, 7.589], [7.782, 2.565, 2.451], [11.346, 8.702, 0.76], [10.69, 6.318, 1.514], [1.961, 0.459, 5.114], [4.621, 6.747, 8.196], [1.347, 9.108, 5.066], [7.159, 8.1, 7.091], [2.63, 6.299, 6.175], [9.247, 9.142, 8.684], [5.445, 2.028, 9.486], [0.447, 2.012, 3.561], [8.719, 6.019, 5.155], [9.208, 8.704, 5.347], [11.236, 6.927, 4.055], [4.335, 4.233, 6.782], [1.387, 4.937, 0.125], [7.828, 10.645, 5.104], [4.631, 4.144, 3.859], [3.055, 10.473, 3.115], [9.282, 0.015, 3.014], [9.37, 0.783, 9.348], [5.132, 1.522, 4.83], [4.436, 9.56, 8.2], [6.912, 3.721, 5.273], [4.914, 10.22, 10.954], [1.334, 4.572, 2.794], [7.264, 1.626, 7.109], [5.715, 0.749, 1.759], [9.408, 4.205, 7.283], [2.422, 8.376, 7.535], [2.287, 9.255, 10.165], [0.643, 4.472, 5.762], [10.833, 7.104, 6.814], [2.561, 0.154, 0.635], [10.127, 9.076, 2.92], [0.607, 10.993, 2.525], [6.601, 8.218, 9.747], [8.9, 2.033, 4.782], [6.712, 4.764, 7.922], [2.542, 3.176, 5.126], [0.482, 7.347, 9.517], [10.426, 3.54, 1.147], [5.449, 6.408, 5.543], [7.05, 8.09, 3.961], [5.554, 3.298, 0.699], [0.681, 1.845, 10.278], [4.348, 4.61, 9.784], [7.763, 1.601, 11.217], [3.075, 1.734, 2.83], [10.667, 10.978, 5.481], [11.209, 10.345, 10.23], [8.278, 3.378, 9.661], [8.823, 10.147, 0.039], [1.674, 7.936, 2.441], [5.48, 9.297, 5.491], [2.954, 0.289, 9.122], [10.216, 1.134, 0.956], [5.149, 9.122, 2.187]], "Zr": [[4.225, 7.785, 6.579], [8.934, 4.062, 5.399], [7.281, 1.415, 9.094], [1.343, 3.864, 9.904], [7.094, 1.331, 5.253], [9.93, 2.402, 10.717], [9.742, 2.117, 2.767], [10.344, 10.532, 1.352], [4.343, 10.785, 1.362], [1.126, 6.835, 7.708]]}}, "run_times": ["melt and quench on the learned potential PET-MAD-S 1.6, 6 runs (99 to 102 atoms): 5,476 to 8,681 s each on 4 vCPUs (AMD EPYC).", "r²SCAN+rVV10 relaxation in VASP, 6 runs (99 to 102 atoms): 754 to 2,778 s each on 16 vCPUs (AMD EPYC, Intel Xeon).", "r²SCAN response to a field in VASP, 4 runs (99 to 102 atoms): 1,684 to 2,890 s each on 16 vCPUs (AMD EPYC, Intel Xeon).", "r²SCAN+rVV10 force constants in VASP, 4 runs (99 to 102 atoms): 931 to 1,558 s each on 16 vCPUs (AMD EPYC, Intel Xeon).", "r²SCAN+rVV10 elastic constants in VASP, 6 runs (99 to 102 atoms): 1,522 to 2,620 s each on 16 vCPUs (AMD EPYC, Intel Xeon).", "HSE06 levels in VASP, 4 runs (99 to 102 atoms): 302 to 535 s each on 16 vCPUs (Intel Xeon).", "r²SCAN optical spectrum in VASP, 4 runs (99 to 102 atoms): 758 to 1,314 s each on 16 vCPUs (AMD EPYC, Intel Xeon)."]}